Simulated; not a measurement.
{"formula": "NaFe2I2Br6", "space_group": "P-1", "property": "relaxed structure and formation energy", "method": {"name": "r²SCAN+U+rVV10 (U = 2.5 eV on Fe)", "program": "dft", "known_error": "On oxides and halides with a U in our tests, it missed measured formation enthalpies by 0.03 eV per atom and volumes by 2% on average. Its competing phases and elements may have used any of our builds. Put on one zero, their energies agreed within 0.13 meV per atom in nine of ten, but about one magnetic run in fifty ended in another state."}, "notes": ["A learned potential took the relaxation's first steps, and DFT finished it. No distortion of lower symmetry was looked for, except any that an order of spins or orbitals brings, so the crystal may be unstable against one.", "The values with spin–orbit coupling rest on a further run, with no atom moved and the spins started along c. All the others leave it out.", "The hull is built from a list of measured and predicted phases of these elements, in the same method. Most of those were relaxed by a learned potential and then loosely by DFT, which in a few left the potential's cell as it was.", "The energies of the metals with a U, and of O₂, F₂ and Cl₂, each have a shift that is fitted to measured formation enthalpies.", "A label such as Br1 counts that element's sites, in the structure's order.", "The formation energy is relative to bcc Na, Fe's fitted energy, solid I₂ and solid Br₂.", "Our list of phases has no other structure of this formula, so none was compared.", "Its gap is called direct or indirect in the zone of the magnetic cell, which is twice as large as the crystal's primitive cell and folds its bands.", "In our tests on five chlorides and bromides, the gap in r²SCAN with a U was up to 1.5 eV too narrow.", "r²SCAN+U+rVV10 can choose the wrong magnetic order, or give one to a crystal that really has none."], "caution": "Some of these results are doubtful; see the notes after them.", "structure": {"cell": {"a": 6.755, "b": 6.757, "c": 10.085, "alpha": 91.64, "beta": 90.65, "gamma": 119.63}, "sites": [["Na", "1a", 0, 0, 0], ["Fe", "2i", 0.3168, 0.642, 0.7615], ["I", "2i", 0.3392, 0.6114, 0.5035], ["Br", "2i", 0.0236, 0.6734, 0.1772], ["Br", "2i", 0.327, 0.986, 0.8119], ["Br", "2i", 0.3622, 0.3673, 0.1593]], "relaxed_in": "r²SCAN+U+rVV10 (U = 2.5 eV on Fe)", "before_relaxation": {"source": "a calculated one from the Alexandria database", "space_group": "P-3", "cell": {"a": 6.895, "c": 10.522}, "sites": [["Na", "1a", 0, 0, 0], ["Fe", "2d", "1/3", "2/3", 0.245], ["I", "2d", "1/3", "2/3", 0.4873], ["Br", "6g", 0.0051, 0.3518, 0.1754]]}}, "values": {"formation_energy_eV_per_atom": -0.665, "energy_above_hull_meV_per_atom": 135, "band_gap_eV": 0.63, "gap_is_direct": false, "least_direct_gap_eV": 0.95, "density_g_per_cm3": 3.6, "volume_Å3_per_atom": 36.34, "magnetic_order": "antiferromagnetic", "kind_of_order_is_decided_in_this_method": true, "net_moment_μB_per_formula_unit": 0.0, "formation_energy_with_spin_orbit_eV_per_atom": -0.664, "band_gap_with_spin_orbit_eV": 0.54, "dimensions_of_bonding": 3, "is_polar": false, "nearest_neighbours_Å": {"Fe–Br": 2.33, "Fe–I": 2.62, "Na–Br": 2.9}, "neighbours": {"Na": "6 Br (2 at 2.90, 2 at 2.94 and 2 at 2.96 Å) [NaBr₆ octahedron, angles 86 to 94°]", "Fe": "3 Br (2 at 2.33 and 1 at 2.34 Å) and 1 I at 2.62 Å [FeBr₃I tetrahedron, angles 104 to 113°]", "I": "1 Fe at 2.62 Å and 1 I at 3.20 Å (Fe–I–I 98°)", "Br1": "1 Fe at 2.34 Å and 1 Na at 2.94 Å", "Br2": "1 Fe at 2.33 Å and 1 Na at 2.96 Å", "Br3": "1 Fe at 2.33 Å and 1 Na at 2.90 Å"}, "lowest_mixture_of_other_formulas": [{"formula": "FeBr2", "space_group": "P-3m1", "share_of_atoms": 0.455, "formation_energy_eV_per_atom": -0.838, "structure_is_from": "the Materials Project"}, {"formula": "I3Br", "space_group": "Pmmn", "share_of_atoms": 0.242, "formation_energy_eV_per_atom": -0.052, "structure_is_by_analogy": true}, {"formula": "NaBr", "space_group": "Fm-3m", "share_of_atoms": 0.182, "formation_energy_eV_per_atom": -1.8, "structure_is_from": "the Materials Project"}, {"formula": "FeBr3", "space_group": "R-3", "share_of_atoms": 0.121, "formation_energy_eV_per_atom": -0.658, "structure_is_from": "the Materials Project"}], "energy_above_that_mixture_meV_per_atom": 135}, "notes_on_the_results": {"notes": ["The crystal's relaxation began in space group P-3 with 11 atoms in the primitive cell, and didn't keep that symmetry.", "Through its 6 Br, Na shares corners with 6 Fe. Through its 1 I and 3 Br, Fe shares corners with 3 Na.", "The pattern of the opposed spins is in doubt, since the order that was lowest in rougher runs seems to lack a change of structure by which the ground state gained.", "Against the structure on which the magnetic orders were first compared, the lowest one's relaxation strains the crystal by up to 2.6% and shifts atoms by up to 0.39 Å.", "Occupations of the d shells' natural orbitals, out of 1 for each spin, with U = 2.5 eV on Fe: Fe, majority 1.00 × 4, 0.99 and minority 0.28, 0.27 × 2, 0.14, 0.12."]}, "run_times": {"relaxation_and_ground_state": ["The learned potential PET-OMat, first guess at the structure, which DFT may not use (11 atoms): 9 s on 4 vCPUs (Intel Xeon).", "r²SCAN+U+rVV10 single point, 5 runs (11 atoms, spin-polarised): from 18 s (24 k-points) to 35 s (48 k-points, light settings) on 4 vCPUs (Intel Xeon), summing to 2.0 min.", "r²SCAN+U+rVV10 single point, 10 runs (spin-polarised, light settings): from 9 s to 92 s (both of those: 22 atoms, 36 k-points) on 16 vCPUs, summing to 4.2 min.", "r²SCAN+U+rVV10 search for the lowest filling of the orbitals (11 atoms, 9 k-points, spin-polarised, light settings): 2.4 min on 4 vCPUs (Intel Xeon).", "r²SCAN+U+rVV10 relaxation, 6 runs (spin-polarised): from 21 s (11 atoms, 288 k-points, 2 steps) to 3.4 min (22 atoms, 144 k-points, 5 steps) on 16 vCPUs, summing to 9.4 min.", "r²SCAN+U+rVV10 single point (11 atoms, 48 k-points, light settings): 42 s on 4 vCPUs (Intel Xeon).", "r²SCAN+U+rVV10 single point with band energies, 3 runs (22 atoms, spin-polarised): from 47 s (24 k-points, bands at 11 k-points) to 2.7 min (144 k-points, bands at 112 k-points) on 16 vCPUs (Intel Xeon), summing to 5.1 min.", "r²SCAN+U+rVV10+SOC single point with band energies (22 atoms, 24 k-points, bands at 11 k-points): 34 s on 16 vCPUs (AMD EPYC).", "Together these used 5.5 vCPU-hours."]}}